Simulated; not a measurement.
{"case": "F as an interstitial at the interface of C49-TiSi₂(131) on Si(111)", "method": "The results below are calculated by density functional theory, and not measured. Each follows the name of its functional. The learned potential PET-MAD relaxed 348 starting structures. From its lowest, the roomiest holes, forms found in other regions and displacements of the best, r²SCAN in our DFT code (PAW, 500 eV, Gaussian smearing of 0.1 eV) relaxed 39 to 0.02 eV/Å on a shifted 3×2 k-mesh, and gave the listed sites' values on 6×4. The slab has a dipole correction. Its two ends are held, at the distance that PET-MAD's relaxation or else the clean cell gave, unless r²SCAN's stress across it was over 0.3 GPa and so reset that. HSE06, also in our DFT code, ran on the whole cell at r²SCAN's structures. Its value is its difference from r²SCAN on 4×3, added to r²SCAN's. Taking that on 3×2 instead moves the energies and shifts that are given by up to 0.01 eV. For 4 of HSE06's sites our DFT code warned that a state with a gap or unpaired electrons might lie lower, which wasn't pursued. Band edges are the bulk crystal's in the same functional, placed in the cell by the potential at its atoms. For the lower density, only each region's lowest site, and any undistorted rival of a distorted one, were relaxed again by r²SCAN in a wider cell, with spin where they had it and values on 3×3. The meshes leave a change of under about 0.03 eV between the densities unresolved. A site has spin only where a moment is given. Nothing has spin–orbit coupling.", "check_against_measurements": "This method failed its check against measurements: r²SCAN missed 14 segregation and partition energies at silicides and germanides by 0.46 eV (root mean square), against 0.28 eV for guessing zero, though nearly all of those rest on one study each and about half weren't at equilibrium. Its shifts at the lowest site missed 22 measured changes in the effective barrier, mostly at unknown densities of dopant, by 0.26 eV, against 0.29 eV for guessing no change, and had the right sign for only 11 of the 15 that were 0.1 eV or more. No measurement tested the segregation energy from the semiconductor's interior, which site is lowest, the barriers themselves, or any value in HSE06 or at the lower density.", "numerical_checks": "In 24 cases at contacts, r²SCAN single points in VASP came within 0.08 eV of our DFT code's for one segregation energy each and any shift, and a finer k-mesh moved those by up to 0.04 eV. A longer search found no lower site for that energy but for a form of Se in Si that only a dense sheet can take. A slab thinner by a fifth moved four dopants' energies at one contact by up to 0.07 eV from the semiconductor's interior and 0.13 eV from the metal's.", "limits": "This is one ordered interface at 0 K, with one dopant atom in each cell. It has no steps, dislocations, vacancies, clusters or second phases, which can dominate a real sample, and nothing tests whether so much of the dopant would dissolve.", "interface": "Calculated figures here are r²SCAN's, unless another method is named. C49-TiSi₂ (space group Cmcm, with a = 3.53, b = 13.52 and c = 3.57 Å before straining) is laid with its (131) face on Si(111), and its [1 −1 2] direction along the semiconductor's [1 0 −1]. The semiconductor has r²SCAN's own lattice, and the contact is strained to fit it, by −1.8% along that direction and +1.1% across it, with a shear strain of 1.5%. This orientation was picked because it fits a small cell, and needn't be the one in which a real film grows. The Si ends in a plane of 6 Si. The next plane has 8 Si and 4 Ti, and the one over it 8 Si and 4 Ti. The bonds from the semiconductor to the contact, up to 1.2 times the sum of the covalent radii, are 4 Si–Ti of 2.55 to 3.00 Å and 4 Si–Si of 2.40 to 2.53 Å. The slab has 29 Å of the semiconductor under 16 Å of the contact. The contact's far face is held on the strained crystal's sites, and is bare. Hydrogen closes every bond of the semiconductor's far face. The learned potential PET-MAD searched over where each crystal ends and how the two lie, with single atoms of Ti and Si added or removed, and r²SCAN relaxed 10 of its lowest structures. The lowest of those was taken. Short anneals with that potential then found no lower arrangement of the same atoms. The search may have missed a lower structure, and kept only abrupt ones, so any mixing or further reaction of the two crystals is left out. The structure wasn't compared with a measured one.", "definitions": "The segregation energy is that of the cell with F on the lowest site found at the interface, less that with it on the lowest found in one side's interior, both as an interstitial. It is negative where the dopant prefers the interface, which reaches from about 3.2 Å under the boundary to 4.5 Å over it. The boundary is the height at which Si, below, meets C49-TiSi₂. The energies in sites count from that lowest site at the interface. Every cell is neutral and has one dopant, so in an interior too the dopants form a sheet. Its carriers can pass to the other side, 1 to 2 nm away, so that reference isn't a bulk crystal's at a set Fermi level. The shift is the doped cell's barrier for electrons less the clean cell's, from the electrostatic potential at the deep atoms of each side, so that it includes any band bending in the first 1 to 2 nm. The barrier for holes changes by as much the other way. A barrier lies between the Fermi level and a band edge of bulk Si, and is negative where the Fermi level is in that band. F was also tried in place of Si or Ti, with DFT only where the potential put that near the lowest. Sites that replace different atoms are compared at the chemical potentials that the crystals Si and TiSi₂ set.", "warnings": ["Some of these results are doubtful; see the notes after them."], "dopant_density_in_1e14_per_cm2": 1.3, "segregation_energy_eV": {"from the interior of Si": {"r2SCAN": -1.5, "HSE06": -1.58}, "from the interior of C49-TiSi₂": {"r2SCAN": -3.67, "HSE06": -3.93}}, "electron_barrier_shift_eV": {"r2SCAN": -0.13, "HSE06": -0.17}, "lowest_site_at_the_interface": {"relaxed_in": "r2SCAN", "place": "the interface", "sort": "as an interstitial", "height_over_the_boundary_A": -3.1, "neighbours": "1 Si at 1.64 Å", "largest_move_of_another_atom_A": 1.1}, "partition_energy_eV": {"inside C49-TiSi₂ less inside Si": {"r2SCAN": 2.17, "HSE06": 2.35}}, "barriers_eV": {"r2SCAN": {"clean": {"for electrons": 0.68, "for holes": 0.1}, "doped": {"for electrons": 0.55, "for holes": 0.23}}, "HSE06": {"clean": {"for electrons": 0.89, "for holes": 0.26}, "doped": {"for electrons": 0.72, "for holes": 0.43}}}, "at_a_lower_density_in_r2SCAN": {"dopant_density_in_1e14_per_cm2": 0.65, "segregation_energy_eV": {"from the interior of Si": -1.29, "from the interior of C49-TiSi₂": -3.57}, "electron_barrier_shift_eV": -0.05, "neighbours_at_the_interface": "1 Si at 1.64 Å"}, "over_all_sorts_of_site_in_r2SCAN": {"lowest_sort": {"at the interface": "in place of Si", "inside Si": "as an interstitial", "inside C49-TiSi₂": "in place of Si"}, "segregation_energy_eV": {"from the interior of Si": -1.65, "from the interior of C49-TiSi₂": -2.13}, "electron_barrier_shift_eV": 0.03}, "sites": [{"relaxed_in": "r2SCAN", "place": "the interior of Si", "sort": "as an interstitial", "height_over_the_boundary_A": -15.8, "neighbours": "2 Si at 1.75 to 1.77 Å", "counts_as_the_interface": false, "energy_eV": {"r2SCAN": 1.55}, "raises_the_upper_ends_levels_against_the_lowers_by_eV": {"r2SCAN": 0.74}}, {"relaxed_in": "r2SCAN", "place": "the interior of Si", "sort": "as an interstitial", "height_over_the_boundary_A": -12.7, "neighbours": "2 Si at 1.76 Å", "counts_as_the_interface": false, "energy_eV": {"r2SCAN": 1.5, "HSE06": 1.58}, "raises_the_upper_ends_levels_against_the_lowers_by_eV": {"r2SCAN": 0.72}}, {"relaxed_in": "r2SCAN", "place": "the interface", "sort": "as an interstitial", "height_over_the_boundary_A": -3.1, "neighbours": "1 Si at 1.64 Å", "largest_move_of_another_atom_A": 1.1, "counts_as_the_interface": true, "energy_eV": {"r2SCAN": 0.0, "HSE06": 0.0}, "electron_barrier_shift_eV": {"r2SCAN": -0.13, "HSE06": -0.17}}, {"relaxed_in": "r2SCAN", "place": "the interface", "sort": "as an interstitial", "height_over_the_boundary_A": -2.1, "neighbours": "1 Si at 1.67 Å", "largest_move_of_another_atom_A": 0.8, "counts_as_the_interface": true, "energy_eV": {"r2SCAN": 0.45}, "electron_barrier_shift_eV": {"r2SCAN": -0.05}}, {"relaxed_in": "r2SCAN", "place": "the interface", "sort": "as an interstitial", "height_over_the_boundary_A": -0.4, "neighbours": "1 Si at 1.66 Å and 1 Ti at 1.99 Å", "largest_move_of_another_atom_A": 0.7, "counts_as_the_interface": true, "energy_eV": {"r2SCAN": 0.41}, "electron_barrier_shift_eV": {"r2SCAN": -0.1}}, {"relaxed_in": "r2SCAN", "place": "the interface", "sort": "as an interstitial", "height_over_the_boundary_A": 0.1, "neighbours": "1 Si at 1.74 Å and 1 Ti at 2.09 Å", "counts_as_the_interface": true, "energy_eV": {"r2SCAN": 0.46}, "electron_barrier_shift_eV": {"r2SCAN": -0.03}}, {"relaxed_in": "r2SCAN", "place": "the interface", "sort": "in place of Si", "height_over_the_boundary_A": 0.4, "neighbours": "2 Ti at 1.90 to 2.17 Å", "replaces_atom": 148, "moved_off_that_site_A": 1.4, "counts_as_the_interface": true, "energy_eV": {"r2SCAN": -0.15, "HSE06": 0.11}, "electron_barrier_shift_eV": {"r2SCAN": 0.03, "HSE06": 0.04}}, {"relaxed_in": "r2SCAN", "place": "the interior of C49-TiSi₂", "sort": "as an interstitial", "height_over_the_boundary_A": 6.0, "neighbours": "1 Si at 1.75 Å and 3 Ti at 2.17 to 2.25 Å", "largest_move_of_another_atom_A": 0.7, "counts_as_the_interface": false, "energy_eV": {"r2SCAN": 3.67, "HSE06": 3.93}}, {"relaxed_in": "r2SCAN", "place": "the interior of C49-TiSi₂", "sort": "as an interstitial", "height_over_the_boundary_A": 6.4, "neighbours": "1 Si at 1.79 Å and 3 Ti at 2.15 to 2.28 Å", "largest_move_of_another_atom_A": 0.8, "counts_as_the_interface": false, "energy_eV": {"r2SCAN": 3.69}}, {"relaxed_in": "r2SCAN", "place": "the interior of C49-TiSi₂", "sort": "in place of Si", "height_over_the_boundary_A": 8.1, "neighbours": "3 Ti at 2.11 to 2.19 Å", "replaces_atom": 196, "moved_off_that_site_A": 0.9, "counts_as_the_interface": false, "energy_eV": {"r2SCAN": 1.98}}], "change_in_an_electrons_potential_energy": {"about": "In r²SCAN, with the dopant on that lowest site: the median over the other atoms in slices of 4 Å, against the deep atoms of Si.", "height_over_the_boundary_A": [-30, -26, -21, -17, -14, -10, -6, -2, 2, 7, 10, 13, 17], "eV": [0.0, 0.0, 0.0, 0.0, 0.0, -0.01, -0.02, 0.03, 0.11, 0.13, 0.13, 0.13, 0.13]}, "structures": {"about": "Cartesian positions in Å, both relaxed in r²SCAN. The doped one has the lowest site at the interface, and began from PET-MAD's relaxed structure. Atoms count from 1.", "cell": [[-7.6993, 0.0, 0.0], [1.9248, -10.0016, 0.0], [0.0, 0.0, 61.5552]], "boundary_z": 38.29, "held_atoms": [1, 2, 8, 9, 15, 16, 22, 23, 29, 30, 36, 37, 43, 44, 45, 46, 47, 48, 187, 188, 189, 190, 191, 192, 217, 218, 219, 220, 221, 222], "clean": ["Si -0.001 -6.665 7.995", "Si -5.775 -5.553 8.755", "Si -5.774 -5.554 11.109", "Si -3.849 -4.443 11.895", "Si -3.848 -4.443 14.252", "Si -1.923 -3.332 15.037", "Si -1.922 -3.332 17.394", "Si -1.926 -3.331 7.995", "Si -0.001 -2.219 8.755", "Si 0.000 -2.220 11.109", "Si -5.774 -1.109 11.895", "Si -5.773 -1.109 14.251", "Si -1.923 -10.000 15.037", "Si -1.922 -10.000 17.394", "Si -3.851 -6.665 7.995", "Si -1.926 -5.553 8.755", "Si -1.924 -5.554 11.109", "Si 0.000 -4.443 11.895", "Si 0.002 -4.443 14.251", "Si -5.773 -3.332 15.037", "Si -5.772 -3.332 17.393", "Si -5.775 -3.331 7.995", "Si -3.851 -2.219 8.755", "Si -3.849 -2.220 11.109", "Si -1.924 -1.109 11.896", "Si -1.923 -1.109 14.252", "Si 1.927 -10.000 15.038", "Si 1.928 -10.000 17.395", "Si 1.924 -9.998 7.995", "Si -3.851 -8.887 8.755", "Si -3.849 -8.888 11.109", "Si -1.924 -7.777 11.895", "Si -1.923 -7.777 14.251", "Si 0.002 -6.666 15.036", "Si 0.003 -6.666 17.393", "Si -1.926 -9.999 7.995", "Si -0.001 -8.887 8.755", "Si 0.000 -8.888 11.109", "Si -5.774 -7.777 11.895", "Si -5.773 -7.777 14.251", "Si -3.848 -6.666 15.037", "Si -3.846 -6.667 17.394", "H -0.001 -6.665 6.500", "H -1.926 -3.330 6.500", "H -3.851 -6.664 6.500", "H -5.775 -3.331 6.500", "H 1.924 -9.999 6.500", "H -1.926 -9.999 6.500", "Si 0.003 -2.222 18.180", "Si 0.004 -2.222 20.537", "Si -5.770 -1.111 21.324", "Si -5.769 -1.111 23.682", "Si -1.919 -10.001 24.466", "Si -1.918 -10.001 26.824", "Si 0.006 -8.893 27.618", "Si 0.006 -8.895 29.979", "Si -5.766 -7.783 30.764", "Si 0.003 -8.889 18.179", "Si 0.004 -8.889 20.536", "Si -5.770 -7.778 21.322", "Si -5.769 -7.778 23.679", "Si -3.845 -6.667 24.466", "Si -3.845 -6.666 26.824", "Si -1.918 -5.554 27.604", "Si -1.917 -5.554 29.959", "Si 0.003 -4.439 30.752", "Si -3.847 -2.221 18.179", "Si -3.846 -2.222 20.535", "Si -1.921 -1.110 21.320", "Si -1.921 -1.111 23.676", "Si 1.928 -10.001 24.462", "Si 0.002 0.000 26.818", "Si -3.848 -8.892 27.601", "Si -3.850 -8.894 29.955", "Si -1.931 -7.778 30.735", "Si -3.846 -8.889 18.181", "Si -3.845 -8.889 20.538", "Si -1.920 -7.778 21.325", "Si -1.919 -7.777 23.683", "Si 0.008 -6.668 24.471", "Si 0.010 -6.669 26.831", "Si -5.766 -5.555 27.622", "Si -5.763 -5.555 29.986", "Si -3.830 -4.438 30.761", "Si -5.772 -5.556 18.177", "Si -5.770 -5.556 20.534", "Si -3.846 -4.445 21.318", "Si -3.845 -4.446 23.674", "Si -1.920 -3.335 24.456", "Si -1.918 -3.336 26.809", "Si 0.006 -2.226 27.592", "Si 0.007 -2.228 29.944", "Si -5.767 -1.122 30.720", "Si -1.921 -5.556 18.179", "Si -1.920 -5.556 20.536", "Si 0.005 -4.446 21.322", "Si 0.007 -4.447 23.679", "Si -5.767 -3.336 24.465", "Si -5.764 -3.336 26.822", "Si -3.837 -2.224 27.603", "Si -3.831 -2.224 29.959", "Si -1.905 -1.123 30.758", "Si -5.770 -7.788 33.127", "Si -3.854 -6.652 33.906", "Si -3.903 -6.689 36.279", "Si -1.950 -5.575 37.093", "Si 0.007 -4.444 33.115", "Si -5.755 -3.335 33.877", "Si -5.786 -3.346 36.238", "Si -3.890 -2.171 37.053", "Si -1.944 -7.780 33.085", "Si -0.020 -6.675 33.853", "Si -0.060 -6.722 36.193", "Si -5.875 -5.585 37.029", "Si -3.820 -4.435 33.125", "Si -1.897 -3.330 33.957", "Si -1.914 -3.309 36.369", "Si 0.056 -2.227 37.164", "Si -5.761 -1.123 33.068", "Si -3.840 -0.012 33.831", "Si -1.936 -9.962 36.165", "Si 0.005 -8.922 37.032", "Si -1.889 -1.117 33.121", "Si -7.656 -0.017 33.910", "Si -5.737 -10.000 36.276", "Si -3.818 -8.893 37.139", "Ti -4.142 -3.458 39.735", "Ti -1.058 -4.261 39.444", "Si -1.122 -6.907 39.541", "Si -4.159 -0.917 39.177", "Si -7.187 -0.156 39.555", "Si -5.681 -7.701 39.475", "Ti -3.443 -0.877 41.830", "Ti -0.305 -1.618 41.628", "Si -0.267 -4.184 41.858", "Si -1.468 -8.237 41.564", "Si -4.550 -7.464 41.687", "Si -5.000 -4.961 41.648", "Ti -0.816 -8.171 44.042", "Ti -5.354 -8.921 43.821", "Si -7.282 -1.511 44.077", "Si -0.793 -5.581 43.731", "Si -3.837 -4.792 43.884", "Si -4.284 -2.286 43.886", "Ti -3.200 -8.528 39.697", "Ti -0.054 -9.269 39.560", "Si -1.963 -1.842 39.566", "Si -3.261 -5.883 39.238", "Si -6.224 -5.092 39.356", "Si -6.692 -2.617 39.425", "Ti -2.472 -5.838 41.818", "Ti 0.650 -6.588 41.524", "Si 0.732 -9.174 41.886", "Si -2.423 -3.238 41.534", "Si -5.503 -2.484 41.699", "Si -4.032 -9.973 41.696", "Ti -1.771 -3.172 44.031", "Ti -6.324 -3.931 43.807", "Si -6.328 -6.514 44.047", "Si -1.753 -0.569 43.748", "Si -2.860 -9.793 43.906", "Si -3.324 -7.278 43.886", "Ti -0.106 -5.492 46.222", "Ti -4.654 -6.237 45.981", "Si -4.651 -8.826 46.272", "Si -0.095 -2.902 45.944", "Si -3.111 -2.116 46.107", "Si -1.643 -9.608 46.103", "Ti -7.094 -2.808 48.412", "Ti -3.942 -3.558 48.177", "Si -3.953 -6.146 48.459", "Si -7.087 -0.218 48.140", "Si -0.476 -9.437 48.313", "Si -0.933 -6.926 48.299", "Ti -6.388 -0.124 50.606", "Ti -3.233 -0.875 50.372", "Si -3.256 -3.481 50.661", "Si -4.458 -7.541 50.327", "Si 0.238 -6.755 50.512", "Si -0.220 -4.249 50.505", "Ti -3.743 -7.435 52.744", "Ti -0.620 -8.188 52.558", "Si -2.566 -0.768 52.875", "Si -3.807 -4.862 52.582", "Si -6.751 -4.078 52.733", "Si -7.208 -1.564 52.727", "Ti -3.010 -4.772 55.021", "Ti 0.145 -5.531 54.774", "Si 0.137 -8.117 55.055", "Si -3.002 -2.185 54.740", "Si -6.012 -1.404 54.901", "Si -4.552 -8.899 54.894", "Ti -1.063 -0.485 46.234", "Ti -5.611 -1.239 45.992", "Si -5.621 -3.829 46.265", "Si 0.877 -7.897 45.940", "Si -2.152 -7.116 46.106", "Si -2.609 -4.609 46.092", "Ti -6.131 -7.806 48.413", "Ti -2.978 -8.558 48.180", "Si -4.915 -1.146 48.461", "Si -6.128 -5.220 48.137", "Si -1.442 -4.439 48.309", "Si -1.895 -1.930 48.301", "Ti -5.425 -5.124 50.606", "Ti -2.271 -5.876 50.370", "Si -2.294 -8.483 50.660", "Si -5.421 -2.540 50.328", "Si -0.726 -1.754 50.511", "Si 0.745 -9.249 50.508", "Ti -4.705 -2.434 52.746", "Ti -1.583 -3.188 52.560", "Si -1.603 -5.770 52.873", "Si -2.844 -9.862 52.582", "Si -5.788 -9.079 52.732", "Si -6.245 -6.565 52.726", "Ti -2.047 -9.773 55.021", "Ti -0.817 -0.530 54.774", "Si -0.825 -3.116 55.055", "Si -2.040 -7.186 54.740", "Si -5.050 -6.405 54.901", "Si -5.515 -3.898 54.894"], "doped": ["Si -0.001 -6.665 7.803", "Si -5.775 -5.553 8.563", "Si -5.763 -5.524 10.917", "Si -3.837 -4.410 11.703", "Si -3.826 -4.387 14.059", "Si -1.900 -3.273 14.844", "Si -1.890 -3.249 17.201", "Si -1.926 -3.331 7.803", "Si -0.001 -2.219 8.563", "Si 0.012 -2.191 10.917", "Si -5.761 -1.076 11.702", "Si -5.751 -1.053 14.058", "Si -1.900 -9.941 14.843", "Si -1.890 -9.918 17.200", "Si -3.851 -6.665 7.803", "Si -1.926 -5.553 8.563", "Si -1.913 -5.524 10.917", "Si 0.013 -4.410 11.703", "Si 0.023 -4.387 14.059", "Si -5.750 -3.273 14.844", "Si -5.740 -3.249 17.201", "Si -5.775 -3.331 7.803", "Si -3.851 -2.219 8.563", "Si -3.838 -2.190 10.917", "Si -1.912 -1.076 11.702", "Si -1.902 -1.053 14.058", "Si 1.949 -9.941 14.843", "Si 1.960 -9.918 17.199", "Si 1.924 -9.998 7.803", "Si -3.851 -8.887 8.562", "Si -3.838 -8.858 10.916", "Si -1.912 -7.744 11.702", "Si -1.902 -7.721 14.058", "Si 0.025 -6.607 14.844", "Si 0.035 -6.584 17.200", "Si -1.926 -9.999 7.803", "Si -0.001 -8.887 8.563", "Si 0.012 -8.858 10.917", "Si -5.761 -7.744 11.702", "Si -5.751 -7.721 14.058", "Si -3.825 -6.607 14.844", "Si -3.815 -6.584 17.200", "H -0.001 -6.665 6.308", "H -1.926 -3.330 6.308", "H -3.851 -6.664 6.308", "H -5.775 -3.331 6.308", "H 1.924 -9.999 6.308", "H -1.926 -9.999 6.308", "Si 0.036 -2.135 17.987", "Si 0.046 -2.111 20.344", "Si -5.727 -0.997 21.130", "Si -5.716 -0.972 23.488", "Si -1.866 -9.859 24.277", "Si -1.856 -9.833 26.637", "Si 0.071 -8.717 27.425", "Si 0.080 -8.685 29.787", "Si -5.692 -7.578 30.598", "Si 0.037 -8.804 17.984", "Si 0.047 -8.781 20.340", "Si -5.727 -7.666 21.126", "Si -5.717 -7.643 23.483", "Si -3.787 -6.532 24.264", "Si -3.775 -6.512 26.620", "Si -1.855 -5.392 27.413", "Si -1.847 -5.371 29.773", "Si 0.104 -4.265 30.516", "Si -3.814 -2.135 17.987", "Si -3.803 -2.112 20.344", "Si -1.878 -0.998 21.131", "Si -1.868 -0.974 23.489", "Si 1.983 -9.860 24.274", "Si 0.067 0.166 26.632", "Si -3.784 -8.725 27.428", "Si -3.778 -8.703 29.791", "Si -1.857 -7.584 30.578", "Si -3.814 -8.804 17.984", "Si -3.804 -8.781 20.340", "Si -1.877 -7.667 21.122", "Si -1.866 -7.645 23.477", "Si 0.056 -6.530 24.263", "Si 0.064 -6.507 26.617", "Si -5.702 -5.400 27.384", "Si -5.691 -5.388 29.729", "Si -3.789 -4.256 30.518", "Si -5.738 -5.469 17.986", "Si -5.728 -5.446 20.342", "Si -3.801 -4.332 21.128", "Si -3.790 -4.310 23.485", "Si -1.865 -3.195 24.271", "Si -1.854 -3.171 26.628", "Si 0.075 -2.056 27.408", "Si 0.091 -2.033 29.763", "Si -5.687 -0.927 30.569", "Si -1.888 -5.469 17.985", "Si -1.878 -5.446 20.341", "Si 0.048 -4.331 21.127", "Si 0.059 -4.308 23.484", "Si -5.713 -3.194 24.268", "Si -5.701 -3.171 26.624", "Si -3.776 -2.053 27.411", "Si -3.764 -2.026 29.767", "Si -1.830 -0.910 30.544", "Si -5.684 -7.539 32.976", "Si -3.756 -6.407 33.776", "Si -3.762 -6.358 36.175", "Si -1.821 -5.388 37.218", "Si 0.138 -4.257 32.864", "Si -5.691 -3.100 33.759", "Si -5.702 -3.095 36.163", "Si -3.852 -1.873 37.037", "Si -1.861 -7.561 32.939", "Si 0.053 -6.451 33.734", "Si 0.028 -6.457 36.099", "Si -5.783 -5.340 36.938", "Si -3.809 -4.235 32.868", "Si -1.825 -3.128 33.436", "Si -1.757 -2.892 37.469", "Si 0.279 -1.770 37.155", "Si -5.666 -0.894 32.929", "Si -3.741 0.215 33.716", "Si -1.790 -9.706 36.072", "Si 0.151 -8.655 36.977", "Si -1.802 -0.848 32.900", "Si -7.564 0.232 33.739", "Si -5.584 -9.652 36.093", "Si -3.666 -8.580 37.022", "Ti -4.162 -3.568 39.791", "Ti -1.071 -4.384 39.569", "Si -1.155 -6.986 39.480", "Si -4.335 -0.998 39.213", "Si -7.174 -0.312 39.412", "Si -5.704 -7.788 39.474", "Ti -3.475 -0.940 41.815", "Ti -0.309 -1.690 41.595", "Si -0.256 -4.251 41.908", "Si -1.481 -8.312 41.529", "Si -4.582 -7.554 41.680", "Si -5.024 -5.040 41.687", "Ti -0.835 -8.238 44.027", "Ti -5.377 -8.989 43.809", "Si -7.302 -1.571 44.075", "Si -0.821 -5.651 43.744", "Si -3.849 -4.856 43.896", "Si -4.302 -2.340 43.900", "Ti -3.248 -8.589 39.674", "Ti -0.082 -9.329 39.486", "Si -2.024 -1.911 39.650", "Si -3.316 -5.986 39.278", "Si -6.188 -5.203 39.307", "Si -6.681 -2.768 39.466", "Ti -2.488 -5.930 41.821", "Ti 0.623 -6.663 41.487", "Si 0.704 -9.248 41.852", "Si -2.438 -3.326 41.566", "Si -5.523 -2.567 41.726", "Si -4.060 -10.043 41.683", "Ti -1.789 -3.226 44.047", "Ti -6.336 -3.992 43.836", "Si -6.347 -6.578 44.038", "Si -1.770 -0.635 43.732", "Si -2.887 -9.856 43.893", "Si -3.344 -7.347 43.885", "Ti -0.121 -5.542 46.227", "Ti -4.671 -6.290 45.982", "Si -4.667 -8.877 46.266", "Si -0.110 -2.951 45.951", "Si -3.126 -2.165 46.114", "Si -1.661 -9.659 46.101", "Ti -7.106 -2.847 48.415", "Ti -3.955 -3.598 48.184", "Si -3.963 -6.185 48.457", "Si -7.103 -0.258 48.139", "Si -0.489 -9.475 48.310", "Si -0.947 -6.966 48.302", "Ti -6.396 -0.150 50.605", "Ti -3.243 -0.904 50.372", "Si -3.262 -3.507 50.663", "Si -4.470 -7.570 50.328", "Si 0.231 -6.782 50.511", "Si -0.229 -4.276 50.509", "Ti -3.746 -7.450 52.743", "Ti -0.625 -8.204 52.559", "Si -2.568 -0.779 52.872", "Si -3.815 -4.879 52.586", "Si -6.754 -4.092 52.732", "Si -7.212 -1.579 52.729", "Ti -3.010 -4.772 55.021", "Ti 0.145 -5.531 54.774", "Si 0.137 -8.117 55.055", "Si -3.002 -2.185 54.740", "Si -6.012 -1.404 54.901", "Si -4.552 -8.899 54.894", "Ti -1.083 -0.534 46.227", "Ti -5.629 -1.289 45.994", "Si -5.632 -3.876 46.277", "Si 0.857 -7.951 45.934", "Si -2.168 -7.169 46.102", "Si -2.626 -4.662 46.100", "Ti -6.144 -7.844 48.409", "Ti -2.994 -8.599 48.179", "Si -4.928 -1.184 48.461", "Si -6.141 -5.262 48.143", "Si -1.452 -4.479 48.310", "Si -1.908 -1.968 48.303", "Ti -5.432 -5.150 50.608", "Ti -2.281 -5.906 50.372", "Si -2.302 -8.510 50.659", "Si -5.430 -2.569 50.331", "Si -0.733 -1.781 50.511", "Si 0.735 -9.277 50.508", "Ti -4.708 -2.448 52.746", "Ti -1.589 -3.204 52.563", "Si -1.604 -5.782 52.871", "Si -2.852 -9.879 52.584", "Si -5.790 -9.094 52.731", "Si -6.251 -6.581 52.728", "Ti -2.047 -9.773 55.021", "Ti -0.817 -0.530 54.774", "Si -0.825 -3.116 55.055", "Si -2.040 -7.186 54.740", "Si -5.050 -6.405 54.901", "Si -5.515 -3.898 54.894", "F -1.807 -3.260 35.071"]}, "notes_on_the_results": {"warnings": ["At the interface r²SCAN puts F 0.15 eV lower in place of Si, so the main values aren't those of its lowest site.", "In r²SCAN the segregation energy from Si changes by +0.21 eV at the lower density, so the main value isn't a lone dopant's.", "Inside C49-TiSi₂, r²SCAN puts F 1.70 eV lower in place of Si, so the main value from there isn't counted from its lowest site."]}, "run_times": ["r²SCAN relaxation in our DFT code, 52 runs (222 to 223 atoms): 197 to 732 s each on 16 vCPUs (AMD EPYC).", "search of the dopant's sites with the learned potential PET-MAD (222 atoms): 1,100 s on 16 vCPUs (Intel Xeon).", "r²SCAN single point in our DFT code, 25 runs (2 to 223 atoms): 3 to 862 s each on 16 vCPUs (AMD EPYC, Intel Xeon).", "run in our DFT code that needed a larger machine, 5 runs (223 atoms): 663 to 1,454 s each on 16 vCPUs (AMD EPYC).", "r²SCAN relaxation in our DFT code, 9 runs (223 to 445 atoms): 441 to 863 s each on 32 vCPUs (AMD EPYC).", "HSE06 single point in our DFT code, 5 runs (222 to 223 atoms): 555 to 813 s each on 60 vCPUs (AMD EPYC, Intel Xeon).", "HSE06 single point in our DFT code, 5 runs (222 to 223 atoms): 317 to 425 s each on 32 vCPUs (AMD EPYC).", "HSE06 single point in our DFT code (2 atoms): 7 s on 16 vCPUs (AMD EPYC).", "r²SCAN single point in our DFT code, 3 runs (444 to 445 atoms): 325 to 645 s each on 32 vCPUs (AMD EPYC).", "run in our DFT code that needed a larger machine (445 atoms): 1,044 s on 32 vCPUs (AMD EPYC).", "r²SCAN single point in our DFT code (445 atoms): 676 s on 60 vCPUs (Intel Xeon).", "r²SCAN band edges of a bulk crystal in our DFT code, 2 runs (2 atoms): 5 s each on 16 vCPUs (AMD EPYC).", "HSE06 band edges of a bulk crystal in our DFT code (2 atoms): 7 s on 16 vCPUs (AMD EPYC)."]}